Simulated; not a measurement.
{"material": "amorphous Zr₆₁Hf₃₉ oxynitride with 50% N", "nominal_atomic_percent": {"Hf": 15.0, "N": 30.77, "O": 30.77, "Zr": 23.46}, "how_its_cells_were_made": "The learned potential PET-MAD-S 1.6 cooled 6 melts of about 99 atoms (starting temperature 4400 to 4500 K) at 96 to 300 K/ps, with its pressure corrected to DFT's, to 45% of their starting temperature, and then to 300 K in a few ps. VASP, in r²SCAN+rVV10 without spin, then relaxed each glass's atoms and volume at 0 K. Springs kept the hot anions from pairing. So fast a quench leaves more disorder than a real glass has, and the composition may really crystallise or unmix.", "cell": "Number 6 of 6. One cell's values scatter about the glass's.", "atoms_in_the_cell": {"Hf": 15, "N": 30, "O": 31, "Zr": 23}, "structure": {"method": "A learned potential's quench, last relaxed in r²SCAN+rVV10 by our DFT code.", "cubic_cell_side_angstrom": 10.93, "positions_angstrom": {"Hf": [[3.25, 6.01, 0.54], [6.59, 2.05, 3.91], [4.99, 2.39, 0.81], [9.36, 4.31, 4.43], [4.99, 8.21, 8.6], [0.79, 6.34, 4.04], [0.16, 4.05, 1.56], [7.68, 9.99, 8.47], [1.97, 8.9, 9.36], [8.03, 6.78, 8.93], [10.53, 3.98, 7.56], [7.1, 10.0, 3.04], [10.33, 7.29, 6.85], [9.76, 1.11, 2.77], [4.34, 7.52, 3.2]], "N": [[6.79, 8.56, 9.75], [6.0, 9.56, 7.25], [3.95, 0.84, 7.12], [8.61, 8.39, 7.4], [3.21, 8.25, 7.41], [1.0, 8.15, 0.14], [1.5, 5.06, 0.19], [4.27, 5.01, 6.56], [5.81, 0.16, 4.17], [2.38, 7.79, 3.79], [5.7, 8.79, 2.01], [2.77, 2.81, 4.87], [6.08, 2.78, 5.84], [3.92, 9.62, 9.75], [3.38, 1.41, 10.63], [8.92, 0.44, 7.29], [6.77, 3.18, 0.14], [9.7, 5.78, 8.18], [1.42, 4.61, 8.38], [9.82, 6.4, 5.08], [8.2, 9.0, 4.54], [4.97, 2.63, 2.76], [8.5, 8.77, 1.72], [4.07, 4.14, 0.25], [9.04, 10.84, 10.03], [7.82, 0.75, 2.09], [7.04, 5.85, 10.55], [9.88, 5.33, 2.66], [3.98, 6.37, 9.51], [0.07, 10.63, 1.62]], "O": [[1.59, 4.93, 2.92], [2.85, 10.33, 4.97], [10.61, 2.83, 3.53], [0.17, 9.17, 6.21], [6.68, 1.06, 8.79], [6.36, 6.69, 7.62], [4.15, 5.65, 2.6], [0.51, 1.93, 7.15], [5.11, 8.33, 4.92], [4.17, 3.03, 8.68], [0.95, 10.57, 9.49], [2.79, 10.5, 1.76], [5.83, 0.48, 0.3], [1.82, 2.56, 1.85], [6.81, 4.05, 8.17], [7.4, 6.29, 2.2], [9.78, 4.87, 0.08], [0.88, 7.45, 8.44], [9.3, 2.71, 8.7], [9.37, 7.54, 10.29], [0.72, 2.24, 10.17], [8.61, 3.78, 6.28], [7.83, 3.6, 3.27], [0.03, 0.37, 4.45], [8.51, 1.02, 4.53], [3.39, 7.97, 1.35], [9.55, 2.49, 1.17], [7.06, 6.23, 4.98], [0.19, 4.04, 5.61], [10.85, 7.87, 2.95], [1.41, 6.62, 6.0]], "Zr": [[8.06, 4.6, 1.19], [1.59, 0.95, 0.65], [1.52, 8.87, 2.08], [7.88, 1.38, 0.16], [0.1, 6.21, 9.99], [2.1, 8.72, 5.72], [0.91, 2.12, 5.16], [2.4, 3.44, 9.87], [2.79, 6.04, 7.56], [4.58, 0.76, 8.98], [9.47, 10.39, 5.58], [8.89, 7.24, 3.3], [4.44, 9.97, 0.78], [6.95, 8.05, 5.94], [5.6, 4.66, 9.7], [9.91, 9.36, 0.32], [7.03, 7.74, 0.75], [7.68, 2.24, 7.36], [10.44, 0.97, 8.75], [4.07, 2.82, 6.51], [3.24, 3.66, 3.09], [6.31, 4.92, 6.33], [4.72, 10.42, 5.7]]}}, "density": {"method": "The volume that VASP's r²SCAN+rVV10 gave after the learned potential's quench.", "known_error": "It was 4% from the measured density (root mean square) in 45 oxide glasses and dense films.", "g_per_cm3": 7.24}, "thermal_conductivity": {"method": "Calculated by the harmonic theory of Allen and Feldman, in r²SCAN+rVV10 without spin, by our plane-wave PAW DFT code. That relaxed the cell's atoms again at its volume, to 0.003 eV/Å, and found its force constants by perturbation theory, at 500 eV and Γ. They were interpolated to 4×4×4 wavevectors, with the long-ranged forces of the Born charges. A mode's diffusivity sums its couplings to the others by the heat flux, and we gave that sum's delta function a Gaussian's standard deviation of 1.1 meV, which is four spacings of the lower half of the modes. The modes have Bose–Einstein statistics, and the structure is frozen at every temperature. Anharmonicity, the long free paths of sound waves, any electrons' heat and a film's interfaces are left out.", "known_error": "It usually reads low, and it failed its check on films. For about 55 bulk oxide glasses at room temperature, it gave a median 0.8 of the measured value, and 0.65 to 1.1 for eight in ten. About a quarter of those were measured as diffusivities, which we multiplied by our own heat capacities. For 19 oxide and nitride films the median was 0.8 too, but that range was 0.5 to 1.6, and it predicted the changes between one laboratory's films no better than assuming none. In–Zn and In–Ga–Zn oxides read 0.45 to 0.75, and no oxide of Hf or Zr could be checked. Other temperatures are nearly unchecked, and the cold values can be much lower still, as Si₃N₄'s was at 100 K.", "cautions": ["Some of these results are doubtful; see the notes after them."], "at_300_k_w_per_m_k": 0.876, "along_x_y_and_z_at_300_k_w_per_m_k": [0.88, 0.903, 0.845], "by_temperature_w_per_m_k": {"100 K": 0.441, "150 K": 0.605, "200 K": 0.726, "250 K": 0.813, "300 K": 0.876, "400 K": 0.955, "500 K": 1.0, "600 K": 1.03}, "notes_on_the_results": {"cautions": ["In this cell, the Bragg reflections are near or over our limit for a glass, so there may be some crystalline order."]}}, "dielectric_response": {"method": "Perturbation theory in r²SCAN+rVV10 by our DFT code, on a shifted 2×2×2 mesh, with the ions' part from the harmonic modes at Γ. One soft mode can dominate that part in a cell.", "known_error": "These weren't themselves checked against measurements. In 356 oxide cells both constants were a median 2% above those of a method in VASP, whose static constant erred by about 25% against measured oxides. That one was 1.6 to 1.8 times too high for five of nine films with much La or Zr, and only 0.4 to 0.6 of the four highest measured constants, those of Nb₂O₅, SrTa₂O₆, LaLuO₃ and a bismuth borate.", "electronic_dielectric_constant": 6.2, "static_dielectric_constant": 26.5, "mean_born_charges_e": {"Hf": 4.86, "N": -3.47, "O": -2.74, "Zr": 5.06}}, "notes_on_the_results": {"remarks": ["1 of the 6 melts showed Bragg peaks at first, and ended amorphous only when cooled again, faster."]}, "run_times": ["r²SCAN+rVV10 relaxation, perturbation theory with a field and Allen–Feldman sums in our DFT code (99 atoms): 646 s on 16 vCPUs (AMD EPYC)."]}